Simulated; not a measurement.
{"formula": "Sr3Ca3As4P2", "space_group": "P-62m", "property": "electric field gradients and quadrupole couplings", "method": {"name": "r²SCAN+rVV10", "program": "dft", "known_error": "In our tests on 74 crystals, 83 quadrupole couplings of various elements lay typically 10% from the measured ones, and within 25% four times in five, though small ones can be far off."}, "notes": ["The gradients are for atoms at rest. Vzz is the tensor's principal value of largest size. A coupling is the size of eQVzz/h, for the isotope's tabulated quadrupole moment Q (Stone, IAEA, INDC(NDS)-0833, 2021)."], "caution": "The crystal's structure or ground state is in some doubt; see the notes after the results.", "structure": {"cell": {"a": 7.951, "c": 6.034}, "sites": [["Sr", "3f", 0.3527, 0, 0], ["Ca", "3g", 0.6948, 0, 0.5], ["As", "4h", "1/3", "2/3", 0.2945], ["P", "2e", 0, 0, 0.1931]], "relaxed_in": "r²SCAN+rVV10", "starting_structure": "a calculated one from the Open Quantum Materials Database"}, "values": {"sites": {"Sr": {"Vzz_1e21_V_per_m2": -2.25, "asymmetry": 0.08, "isotope": "87Sr", "quadrupole_coupling_size_MHz": 16.6, "highest_NQR_line_MHz": 2.76}, "Ca": {"Vzz_1e21_V_per_m2": -1.16, "asymmetry": 0.01, "isotope": "43Ca", "quadrupole_coupling_size_MHz": 1.14, "highest_NQR_line_MHz": 0.245}, "As": {"Vzz_1e21_V_per_m2": 30.4, "asymmetry": 0.0, "Vzz_axis": "along c (towards a neighbouring As)", "isotope": "75As", "quadrupole_coupling_size_MHz": 229, "highest_NQR_line_MHz": 114}, "P": {"Vzz_1e21_V_per_m2": 12.8, "asymmetry": 0.0}}}, "ground_state": {"method": "r²SCAN+rVV10", "program": "dft", "energy_above_hull_meV_per_atom": 18, "magnetic_order": "none"}, "notes_on_the_results": {"notes": ["By Löwdin's projections, As's p orbital along the axis of Vzz holds 0.96 electrons, and the two across it 1.49 each on average. These counts move charge from anions to cations, so they compare only between sites with like neighbours, and to about 0.03 electron. In our tests such counts followed large changes of a gradient, but not always those of about 10%.", "The remaining notes are on the crystal's structure and ground state.", "In r²SCAN+rVV10, a gap as narrow as this crystal's is often half the real one, or less."]}, "run_times": {"this_property": ["r²SCAN+rVV10 single point with electric field gradients (12 atoms, 150 k-points): 22 s on 4 vCPUs (AMD EPYC).", "r²SCAN+rVV10 single point (12 atoms, 150 k-points): 30 s on 4 vCPUs (AMD EPYC).", "Together these used 3.5 vCPU-minutes."]}}